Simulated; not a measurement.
{"formula": "Na4GaIr3S8", "space_group": "R-3m", "property": "spin–orbit splittings at the band edges", "method": {"name": "r²SCAN with spin–orbit coupling", "program": "dft", "known_error": "In our tests on 11 semiconductors with no atom heavier than tellurium, r²SCAN's split-off energies were typically 5% under the measured ones (in Carrier and Wei, arXiv:cond-mat/0403409), while its gaps are usually too narrow, and its spin splittings have had only one test against measurement (Sakano et al., arXiv:1205.3005)."}, "notes": ["The bands, and so the gap, were made self-consistent with spin–orbit coupling, with no atom moved.", "The crystal has an inversion, which with time reversal keeps every level twofold, so no band's spins are split.", "Coordinates of k are in the reciprocal axes of the conventional cell.", "The remaining notes are on the crystal's structure and ground state.", "The gap in r²SCAN is typically 20 to 30% too narrow, by our tests."], "structure": {"cell": {"a": 7.262, "c": 18.872}, "sites": [["Na", "3a", 0, 0, 0], ["Na", "9e", 0.5, 0, 0], ["Ga", "3b", 0, 0, 0.5], ["Ir", "9d", 0.5, 0, 0.5], ["S", "6c", 0, 0, 0.2288], ["S", "18h", 0.1621, 0.8379, 0.1019]], "relaxed_in": "r²SCAN", "starting_structure": "a calculated one from the Alexandria database"}, "values": {"r²SCAN_gap_without_the_coupling_eV": 1.43, "r²SCAN_gap_with_the_coupling_eV": 1.43, "valence_top_at": "zone-boundary point k = (0, 0.5, 1)", "conduction_bottom_at": "zone-boundary point k = (0, 0.5, 1)", "valence_spin_splitting_meV": 0, "valence_spin_splitting_coefficient_α_eV_Å": 0, "conduction_spin_splitting_meV": 0, "conduction_spin_splitting_coefficient_α_eV_Å": 0}, "ground_state": {"method": "r²SCAN", "program": "dft", "energy_above_hull_meV_per_atom": 23, "magnetic_order": "none"}, "notes_on_the_results": {"notes": ["Without the coupling, neither edge is a threefold level that lies clear of the other bands, so no split-off energy is given."]}, "run_times": {"this_property": ["r²SCAN+SOC single point with band energies (16 atoms, 50 k-points, with a search for the band edges over many further k-points): 16 s on 16 vCPUs (Intel Xeon)."]}}